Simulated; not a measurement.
{"material": "amorphous SiO₂/largely crystalline HfO₂ with an oxide layer of 50% Li and 50% Sr", "family": "dipole layers between amorphous silica and largely crystalline hafnia", "design": {"dopant": "Sr", "codopant": "Li", "share": 50}, "added_cations_1e14_per_cm2": {"Li": 3.63, "Sr": 3.63}, "method": "Learned potentials made this structure. NEP89 quenched the two films, and PET-MAD relaxed them, and then, with every mass set to 25 u, melted the middle of the stack at 5000 K, held it at 3200 K for 4.5 ps, cooled it to 1400 K in 9 ps and then to 100 K, and relaxed it. r²SCAN at 500 eV (PAW, Γ point, dipole correction) then relaxed it for up to 12 steps, towards 0.12 eV/Å. Atoms tagged 0 stayed where the potentials put them, and those tagged 2 moved as one body. The undoped stacks' and crystalline oxides' values were calculated beforehand in the DFT code, with the same PAW files. A threshold shift is the vacuum step of a blank, which is the same stack with a layer of HfO₂, less this stack's.", "check_against_measurements": "This method missed its check: for six elements, differences between mean shifts were 0.32 V off, where 0.25 was allowed and predicting no change gives 0.44. That supports a large change's direction, and not its size. The other quantities are unchecked. No measured shift was compared for Li. Measured with Sr alone, in other stacks: the most negative of five caps of unknown dose (Kirsch et al., Applied Physics Letters, 2008), whose shifts were 0.25 to 0.6 V in size (Sivasubramani et al., VLSI Symposium 2007).", "limits": "There is no silicon channel, gate metal or fixed charge, and the layer was put at the interface by hand. The potentials have no explicit long-range electrostatics. PET-MAD's energies favour large dipoles more than r²SCAN's do, so it probably exaggerates differences between layers. The slab's free faces can set its gap. The melt's height is fixed by an assumed volume for each oxide, which the added thickness mostly repeats.", "note": "This is one small glass. Its step scatters from glass to glass by 0.6 to 1.2 V, depending on the layer, so only the mean of many is a prediction. A state's shares are as the DFT code divides it among the atoms, and another division would give other shares.", "zero_of_the_shifts": "The blank only adds HfO₂ to HfO₂, which should shift nothing, yet its vacuum step lies 0.26 ± 0.05 V from that of the stack with no layer, for an unknown cause. So the zero of these shifts is unsure by about that much, and those from the blank were mostly more negative than the measured ones.", "threshold_shift_of_all_cells_V": {"mean": -0.884, "standard_error": 0.082, "cells": 128, "mean_from_the_stack_with_no_layer": -0.619}, "r2SCAN": {"vacuum_step_hafnia_less_silica_eV": -0.941, "slab_gap_eV": 4.499, "highest_filled_state_shares": {"O": 0.95, "Si": 0.02, "Hf": 0.01, "Sr": 0.01, "Li": 0.0}, "lowest_empty_state_shares": {"O": 0.42, "Si": 0.0, "Hf": 0.57, "Sr": 0.01, "Li": 0.0}, "threshold_shift_V": -0.644, "largest_force_left_eV_per_angstrom": 0.075, "dopants": {"Li": {"effective_coordination_number": 2.74, "oxygen_bond_angstrom": 1.968, "share_of_its_oxygens_on_Si": 0.67, "share_of_its_oxygens_on_Hf": 0.33}, "Sr": {"effective_coordination_number": 5.04, "oxygen_bond_angstrom": 2.525, "share_of_its_oxygens_on_Si": 0.61, "share_of_its_oxygens_on_Hf": 0.56}}, "Si_O_Si_bridges": 44, "oxygens_on_one_Si": 9, "O_O_bonds": 0}, "structure_from_the_learned_potentials": {"cell_angstrom": [10.5, 10.5, 28.0], "elements": "O O Si O O O O Si O O O Si O O O Si O Si Si O O O O O O O Si O Si Si O O O Si O O Si O Si O Si O O O O Si O O Si O Si O O O O Si O O Si O O Si Si O O Si Si O Si Si O O O Hf O Hf O Hf Hf Hf Hf Hf O O O O O Hf O O O O O O O Hf O Hf O Hf O Hf O O Hf O Hf O Hf O O O Hf O O O O Hf O O O O O Hf O Hf Hf O O O Hf O Hf O O O O Hf O Hf O O O O O Sr O Li Sr Sr Li O Li Li Sr O O O", "tags": "01110110011110011111010011011001010100000110011000001100011110110000110111122212122222121112121122212221112212111122212212121121121111112222212111111111111111", "positions_angstrom": [[8.967, 6.445, 8.143], [0.397, 8.687, 11.223], [1.936, 2.304, 11.477], [2.604, 6.439, 11.121], [9.405, 0.626, 8.029], [8.802, 6.097, 12.756], [9.415, 4.964, 10.326], [9.169, 3.607, 6.274], [5.308, 5.463, 5.315], [4.929, 6.79, 9.694], [4.952, 5.05, 11.6], [9.195, 8.904, 11.383], [4.484, 9.534, 13.968], [7.286, 8.563, 7.907], [1.901, 3.538, 7.556], [1.59, 9.947, 10.923], [8.726, 8.957, 12.868], [2.025, 4.264, 8.989], [9.869, 10.219, 9.215], [2.848, 9.519, 9.757], [4.008, 9.13, 7.396], [3.618, 4.666, 9.08], [6.119, 5.39, 7.748], [0.86, 5.498, 8.816], [5.06, 10.366, 11.432], [0.371, 3.374, 15.177], [3.455, 10.267, 8.391], [7.439, 4.134, 11.685], [4.225, 9.315, 12.396], [6.698, 5.622, 6.196], [3.082, 10.198, 5.234], [0.82, 0.163, 9.621], [2.336, 0.606, 7.567], [5.901, 3.704, 11.802], [7.866, 4.524, 5.849], [1.219, 0.879, 11.838], [9.377, 0.523, 6.402], [7.292, 7.122, 5.84], [1.704, 3.716, 5.953], [3.676, 7.601, 5.1], [1.979, 0.696, 5.972], [2.602, 9.414, 12.22], [4.695, 7.744, 12.055], [3.804, 6.419, 7.28], [4.608, 0.813, 8.914], [5.697, 3.986, 14.698], [5.78, 2.47, 10.719], [8.884, 2.026, 5.95], [8.414, 7.812, 8.817], [9.402, 3.874, 7.859], [4.685, 5.792, 8.471], [0.396, 0.261, 5.825], [1.543, 3.322, 10.235], [1.9, 3.081, 12.91], [2.661, 4.949, 5.39], [9.754, 5.168, 8.764], [0.123, 4.007, 5.592], [8.903, 10.268, 10.519], [0.743, 3.95, 13.674], [2.346, 7.257, 17.105], [8.277, 7.786, 10.455], [7.172, 8.71, 6.273], [8.898, 4.788, 11.859], [3.417, 1.835, 11.105], [8.358, 9.813, 5.904], [4.127, 9.036, 5.779], [3.829, 6.07, 5.697], [2.122, 2.226, 5.397], [4.192, 6.444, 11.132], [4.774, 1.209, 10.52], [5.762, 9.239, 5.607], [9.805, 8.692, 8.628], [0.506, 4.409, 19.133], [7.229, 3.341, 17.477], [7.67, 1.678, 18.585], [3.921, 9.433, 21.365], [0.42, 5.552, 22.845], [2.168, 1.596, 22.468], [3.928, 8.461, 17.724], [7.417, 4.189, 21.375], [5.672, 5.948, 18.84], [2.17, 6.849, 22.473], [9.16, 5.599, 20.893], [7.422, 7.997, 22.9], [9.157, 0.348, 20.882], [0.419, 7.994, 22.896], [3.928, 9.734, 19.261], [0.419, 4.186, 21.37], [7.354, 9.69, 19.192], [5.636, 2.037, 17.261], [5.58, 9.782, 17.187], [5.672, 8.318, 21.084], [5.616, 3.137, 13.283], [2.168, 5.598, 20.89], [0.432, 6.952, 18.86], [0.435, 8.426, 17.228], [7.417, 2.744, 22.898], [7.419, 9.435, 21.365], [9.166, 3.072, 21.081], [9.219, 5.792, 18.722], [9.168, 8.319, 21.081], [0.418, 9.434, 21.367], [7.414, 0.302, 22.839], [2.245, 4.61, 17.156], [7.398, 8.379, 17.306], [0.493, 9.716, 19.166], [9.165, 1.598, 22.467], [5.668, 3.072, 21.084], [2.134, 0.639, 18.67], [5.671, 5.601, 20.892], [3.886, 1.693, 18.978], [0.485, 8.798, 15.325], [0.639, 3.333, 17.243], [7.135, 3.6, 15.437], [3.921, 0.299, 22.838], [2.171, 3.069, 21.078], [0.42, 2.742, 22.891], [9.176, 0.359, 18.813], [5.666, 0.349, 20.88], [3.92, 7.993, 22.895], [7.43, 4.449, 19.24], [2.17, 8.319, 21.081], [7.357, 8.481, 15.358], [5.671, 6.848, 22.478], [1.177, 5.486, 13.871], [3.955, 3.206, 17.513], [5.667, 1.595, 22.468], [9.147, 9.643, 17.249], [4.29, 3.593, 15.462], [0.411, 0.301, 22.838], [5.695, 0.604, 18.718], [2.314, 9.808, 17.171], [2.175, 5.88, 18.786], [0.182, 1.681, 18.381], [9.224, 7.039, 17.002], [2.26, 2.037, 17.07], [7.416, 5.552, 22.855], [9.168, 6.849, 22.477], [3.916, 2.741, 22.897], [3.919, 4.185, 21.372], [2.166, 0.346, 20.885], [3.886, 7.028, 19.172], [3.919, 5.551, 22.847], [3.849, 4.452, 19.226], [5.625, 4.583, 17.427], [3.252, 5.838, 15.15], [5.702, 5.577, 14.427], [5.86, 9.754, 15.226], [6.839, 7.43, 13.225], [2.063, 10.439, 14.598], [1.547, 7.278, 9.768], [5.517, 7.281, 17.236], [1.23, 6.737, 12.416], [9.152, 9.037, 14.679], [8.946, 5.446, 15.095], [9.179, 4.229, 17.271], [7.484, 6.937, 18.852], [9.906, 3.796, 12.715]]}, "structure_after_r2SCAN": {"cell_angstrom": [10.5, 10.5, 28.0], "elements": "O O Si O O O O Si O O O Si O O O Si O Si Si O O O O O O O Si O Si Si O O O Si O O Si O Si O Si O O O O Si O O Si O Si O O O O Si O O Si O O Si Si O O Si Si O Si Si O O O Hf O Hf O Hf Hf Hf Hf Hf O O O O O Hf O O O O O O O Hf O Hf O Hf O Hf O O Hf O Hf O Hf O O O Hf O O O O Hf O O O O O Hf O Hf Hf O O O Hf O Hf O O O O Hf O Hf O O O O O Sr O Li Sr Sr Li O Li Li Sr O O O", "tags": "01110110011110011111010011011001010100000110011000001100011110110000110111122212122222121112121122212221112212111122212212121121121111112222212111111111111111", "positions_angstrom": [[8.967, 6.445, 8.143], [0.449, 8.671, 11.185], [1.953, 2.303, 11.438], [2.608, 6.462, 11.108], [9.405, 0.626, 8.029], [8.823, 6.138, 12.67], [9.456, 4.963, 10.314], [9.169, 3.607, 6.274], [5.308, 5.463, 5.315], [4.926, 6.813, 9.674], [4.924, 5.034, 11.526], [9.256, 8.906, 11.356], [4.557, 9.555, 13.93], [7.286, 8.563, 7.907], [1.901, 3.538, 7.556], [1.619, 9.954, 10.911], [8.83, 8.982, 12.846], [2.023, 4.272, 8.979], [9.896, 10.22, 9.2], [2.851, 9.511, 9.743], [4.008, 9.13, 7.396], [3.614, 4.672, 9.073], [6.119, 5.39, 7.748], [0.86, 5.498, 8.816], [5.096, 10.368, 11.403], [0.466, 3.377, 15.088], [3.455, 10.267, 8.391], [7.437, 4.192, 11.566], [4.258, 9.322, 12.369], [6.698, 5.622, 6.196], [3.082, 10.198, 5.234], [0.836, 0.182, 9.623], [2.336, 0.606, 7.567], [5.918, 3.728, 11.728], [7.866, 4.524, 5.849], [1.245, 0.885, 11.837], [9.377, 0.523, 6.402], [7.292, 7.122, 5.84], [1.704, 3.716, 5.953], [3.676, 7.601, 5.1], [1.979, 0.696, 5.972], [2.642, 9.444, 12.204], [4.704, 7.751, 12.031], [3.804, 6.419, 7.28], [4.608, 0.813, 8.914], [5.81, 4.145, 14.564], [5.798, 2.474, 10.674], [8.884, 2.026, 5.95], [8.414, 7.812, 8.817], [9.402, 3.874, 7.859], [4.685, 5.792, 8.471], [0.396, 0.261, 5.825], [1.547, 3.306, 10.201], [1.933, 3.123, 12.845], [2.661, 4.949, 5.39], [9.754, 5.168, 8.764], [0.123, 4.007, 5.592], [8.941, 10.271, 10.508], [0.755, 3.972, 13.592], [2.541, 7.416, 16.914], [8.294, 7.803, 10.452], [7.172, 8.71, 6.273], [8.898, 4.8, 11.822], [3.436, 1.826, 11.093], [8.358, 9.813, 5.904], [4.127, 9.036, 5.779], [3.829, 6.07, 5.697], [2.122, 2.226, 5.397], [4.194, 6.454, 11.11], [4.797, 1.212, 10.502], [5.762, 9.239, 5.607], [9.812, 8.691, 8.621], [0.697, 4.577, 18.978], [7.419, 3.527, 17.291], [7.885, 1.837, 18.347], [4.128, 9.605, 21.183], [0.626, 5.724, 22.663], [2.375, 1.769, 22.286], [4.126, 8.627, 17.53], [7.623, 4.361, 21.193], [5.863, 6.125, 18.665], [2.376, 7.021, 22.291], [9.366, 5.772, 20.711], [7.628, 8.169, 22.718], [9.363, 0.521, 20.7], [0.625, 8.167, 22.714], [4.127, 9.9, 19.071], [0.625, 4.358, 21.188], [7.564, 9.861, 19.015], [5.826, 2.226, 17.093], [5.776, 9.971, 17.01], [5.878, 8.491, 20.902], [5.707, 3.182, 13.223], [2.374, 5.77, 20.708], [0.637, 7.118, 18.691], [0.634, 8.594, 17.079], [7.623, 2.916, 22.716], [7.625, 9.607, 21.183], [9.372, 3.245, 20.899], [9.415, 5.96, 18.564], [9.374, 8.491, 20.899], [0.624, 9.606, 21.184], [7.62, 0.474, 22.657], [2.395, 4.77, 16.982], [7.606, 8.551, 17.171], [0.689, 9.873, 18.986], [9.371, 1.77, 22.285], [5.874, 3.244, 20.902], [2.345, 0.794, 18.506], [5.877, 5.773, 20.709], [4.093, 1.858, 18.816], [0.667, 8.924, 15.168], [0.811, 3.477, 17.124], [7.284, 3.845, 15.265], [4.127, 0.471, 22.656], [2.377, 3.242, 20.896], [0.626, 2.914, 22.708], [9.375, 0.528, 18.635], [5.872, 0.522, 20.698], [4.126, 8.166, 22.713], [7.625, 4.609, 19.062], [2.376, 8.492, 20.899], [7.513, 8.609, 15.232], [5.877, 7.02, 22.296], [1.136, 5.528, 13.778], [4.136, 3.374, 17.361], [5.873, 1.767, 22.286], [9.354, 9.839, 17.05], [4.414, 3.758, 15.34], [0.617, 0.474, 22.656], [5.899, 0.78, 18.529], [2.498, 9.975, 16.996], [2.373, 6.053, 18.605], [0.388, 1.839, 18.257], [9.42, 7.229, 16.868], [2.447, 2.195, 16.929], [7.622, 5.724, 22.673], [9.374, 7.022, 22.295], [4.122, 2.914, 22.715], [4.126, 4.358, 21.19], [2.372, 0.519, 20.703], [4.072, 7.208, 18.983], [4.125, 5.724, 22.665], [4.039, 4.632, 19.051], [5.812, 4.764, 17.257], [3.312, 5.968, 14.932], [5.714, 5.715, 14.221], [6.026, 9.882, 15.084], [6.901, 7.537, 13.137], [2.184, 10.648, 14.515], [1.582, 7.304, 9.73], [5.739, 7.465, 17.091], [1.182, 6.841, 12.346], [9.298, 9.197, 14.611], [9.172, 5.684, 14.973], [9.371, 4.419, 17.109], [7.686, 7.103, 18.704], [9.898, 3.799, 12.675]]}, "run_times": ["melt and quench of 2 cells with the learned potential PET-MAD, 64 runs (158 atoms): 2,682 to 5,552 s each on 4 vCPUs (AMD EPYC, Intel Xeon).", "r²SCAN relaxation, 128 runs (158 atoms): 75 to 1,528 s each on 16 vCPUs (AMD EPYC, Intel Xeon).", "HSE06 single point, 4 runs (158 atoms): 374 to 922 s each on 16 vCPUs (AMD EPYC, Intel Xeon)."]}